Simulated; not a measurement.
{"formula": "Ca2MgCl6", "space_group": "C2/m", "property": "relaxed structure and formation energy", "method": {"name": "r²SCAN+rVV10", "program": "dft", "known_error": "On layered crystals in our tests, it missed measured formation enthalpies by 0.08 eV per atom and volumes by 1.9% on average. Its competing phases and elements may have used any of our builds. Put on one zero, their energies agreed within 0.13 meV per atom in nine of ten, but about one magnetic run in fifty ended in another state."}, "notes": ["DFT took every step of the relaxation. No distortion of lower symmetry was looked for, except any that an order of spins or orbitals brings, so the crystal may be unstable against one.", "The hull is built from a list of measured and predicted phases of these elements, in the same method. Most of those were relaxed by a learned potential and then loosely by DFT, which in a few left the potential's cell as it was.", "A label such as Cl1 counts that element's sites, in the structure's order.", "The formation energy is relative to fcc Ca, hcp Mg and Cl₂ molecules.", "Our list of phases has no other structure of this formula, so none was compared.", "The gap of a halide in r²SCAN+rVV10 is typically 25 to 35% too narrow, by our tests."], "caution": "Some of these results are doubtful; see the notes after them.", "values": {"formation_energy_eV_per_atom": -2.574, "energy_above_hull_meV_per_atom": 41, "cohesive_energy_eV_per_atom": 4.14, "band_gap_eV": 5.76, "gap_is_direct": false, "least_direct_gap_eV": 5.8, "density_g_per_cm3": 2.26, "volume_Å3_per_atom": 25.87, "magnetic_order": "none", "dimensions_of_bonding": 2, "is_polar": false, "nearest_neighbours_Å": {"Mg–Cl": 2.48, "Ca–Cl": 2.71}, "neighbours": {"Ca": "6 Cl (2 at 2.71, 3 at 2.72 and 1 at 2.74 Å) [CaCl₆ octahedron, angles 81 to 100°]", "Mg": "6 Cl (2 at 2.48 and 4 at 2.58 Å) [MgCl₆ octahedron, angles 81 to 99°]", "Cl1": "1 Mg at 2.48 Å and 2 Ca at 2.72 Å", "Cl2": "3 Ca (2 at 2.71 and 1 at 2.74 Å)", "Cl3": "2 Mg at 2.58 Å and 1 Ca at 2.72 Å"}, "shortest_distances_of_other_pairs_Å": {"Ca–Mg": 3.87, "Ca–Ca": 3.91, "Mg–Mg": 3.91}, "lowest_mixture_of_other_formulas": [{"formula": "CaCl2", "space_group": "Pbca", "share_of_atoms": 0.667, "formation_energy_eV_per_atom": -2.808, "structure_is_by_analogy": true}, {"formula": "MgCl2", "space_group": "R-3m", "share_of_atoms": 0.333, "formation_energy_eV_per_atom": -2.229, "structure_is_from": "the Materials Project"}], "energy_above_that_mixture_meV_per_atom": 41, "lower_form_from_a_second_start": {"space_group": "C2/m", "cell": {"a": 11.7, "b": 3.917, "c": 10.722, "beta": 110.43}, "sites": [["Ca", "4i", 0.3359, 0, 0.6748], ["Mg", "2a", 0, 0, 0], ["Cl", "4i", -0.0052, 0, 0.2306], ["Cl", "4i", 0.3336, 0, 0.4172], ["Cl", "4i", 0.3482, 0, 0.9326]]}}, "structure": {"cell": {"a": 13.408, "b": 3.913, "c": 9.025, "beta": 100.46}, "sites": [["Ca", "4i", 0.331, 0, 0.6785], ["Mg", "2a", 0, 0, 0], ["Cl", "4i", 0.0259, 0, 0.2797], ["Cl", "4i", 0.3107, 0, 0.3704], ["Cl", "4i", 0.3731, 0, 0.9854]], "relaxed_in": "r²SCAN+rVV10", "before_relaxation": {"source": "a calculated one from the Alexandria database", "space_group": "C2/m", "cell": {"a": 14.21, "b": 3.977, "c": 9.976, "beta": 107.53}, "sites": [["Ca", "4i", 0.3322, 0, 0.6768], ["Mg", "2a", 0, 0, 0], ["Cl", "4i", 0.028, 0, 0.2601], ["Cl", "4i", 0.3065, 0, 0.3892], ["Cl", "4i", 0.3762, 0, 0.965]]}}, "notes_on_the_results": {"notes": ["Through its 6 Cl, Ca shares edges with 4 Ca and 2 Mg. Through its 6 Cl, Mg shares edges with 4 Ca and 2 Mg.", "The strongest bonds, judged by their lengths, form layers, and the shortest contact between those is Cl–Cl at 3.70 Å.", "Started from a learned potential's guess instead, DFT relaxes the crystal into another form, with space group C2/m and 25.58 Å³ per atom, which is 4 meV per atom lower.", "Neighbours in that form: Ca has 6 Cl (5 at 2.72 and 1 at 2.75 Å) [CaCl₆ octahedron, angles 81 to 98°]. Mg has 6 Cl (2 at 2.49 and 4 at 2.57 Å) [MgCl₆ octahedron, angles 81 to 99°]. Cl1 has 1 Mg at 2.49 Å and 2 Ca at 2.72 Å. Cl2 has 3 Ca (2 at 2.72 and 1 at 2.75 Å). Cl3 has 2 Mg at 2.57 Å and 1 Ca at 2.72 Å. The shortest Ca–Mg distance is 3.87 Å, Ca–Ca 3.92 Å and Mg–Mg 3.92 Å.", "In that form the strongest bonds, judged by their lengths, form layers, and the shortest contact between those is Cl–Cl at 3.67 Å.", "The other values and the later notes are of the crystal, and not of that form.", "The CaCl₂ in the mixture lies 10 meV per atom below a measured form, which is in space group Pnnm (COD 1011280).", "No moments survive from a start with parallel spins.", "The band gap is indirect, from Γ to the zone-boundary point k = (1, 0, 0). The least direct gap lies at Γ. Here k is in the reciprocal axes of the conventional cell."]}, "run_times": {"relaxation_and_ground_state": ["The learned potential PET-MAD, first guess at the structure, which DFT may not use (9 atoms): 14 s on 4 vCPUs (AMD EPYC).", "r²SCAN+rVV10 single point, 2 runs (9 atoms, 36 k-points, spin-polarised): 12 to 18 s each on 4 vCPUs (Intel Xeon).", "r²SCAN+rVV10 relaxation, 3 runs (9 atoms): from 12 s (25 k-points, 6 steps) to 16 s (36 k-points, 7 steps) on 4 vCPUs (Intel Xeon), summing to 40 s.", "r²SCAN+rVV10 relaxation, 3 runs (9 atoms, 2 steps): from 9 s to 11 s (both of those: 180 k-points) on 16 vCPUs, summing to 31 s.", "r²SCAN+rVV10 single point with band energies (9 atoms, 48 k-points, bands at 89 k-points): 9 s on 16 vCPUs (Intel Xeon).", "r²SCAN+rVV10 single point with band energies (9 atoms, 48 k-points, bands at 21 k-points): 13 s on 4 vCPUs (Intel Xeon).", "Together these used 17 vCPU-minutes."]}}